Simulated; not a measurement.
{"material": "amorphous Al₄₂Si₃₆Y₁₅Ti₇ oxynitride with 31% N", "family": "silicate, aluminate and oxynitride glasses", "design": {"Al": 42, "Mg": 0, "Sr": 0, "La": 0, "Y": 15, "Sc": 0, "Ta": 0, "Ti": 7, "nitrogen": 31}, "nominal_atomic_percent": {"Al": 16.9, "Si": 14.49, "Y": 6.04, "Ti": 2.82, "O": 41.23, "N": 18.52}, "method": "A learned potential (a NEP fitted to r²SCAN) cooled 16 melts of about 400 atoms from 3655 K at 7 K/ps in LAMMPS. Anions were kept from pairing in the melts, and any percentage of N in the name is of the anions. The densities and neighbours are the potential's, at 300 K, over the 16 that stayed amorphous. The mean coordination counts the anions around a cation, which lie within 2.4 Å of Al, 2.1 Å of Si, 2.55 Å of Ti and 3 Å of Y, or 0.1 Å more for nitrogen. The neighbours are counted in the same way. The rest are means over small cells, which the potential quenched faster. r²SCAN in the DFT code relaxed the atoms without spin, in a cell whose volume the potential had set, and HSE06 was run on the result. A gap lies between a cell's highest filled and lowest empty levels at Γ, so tail and defect states count. The formation energy is from the elements' crystals and O₂ and N₂ molecules, with no correction. The quench is many orders of magnitude faster than any real melt's, and the glass has no hydrogen or pores, so a deposited film may be denser or lighter. This composition may crystallise, unmix or lose nitrogen when it is really melted.", "check_against_measurements": {"summary": "This method's density was compared with 56 measurements on bulk silicate, aluminate and oxynitride glasses, of which 23 were new after the potential's last refit. It was 4% low on average and 11% low at worst, in the only glass with Ta, and a change between two glasses was off by 3.7% (root mean square). Only one glass had Ti, and every one with nitrogen also had Mg, Sr, Sc, Y or La. The number density is the same quantity over the known mean mass, so it has the same errors. No deposited film was compared, and nor was any gap, formation energy or coordination number.", "properties": {"density": {"bar": "met", "least_change_taken_as_resolved": "8%"}, "number density": {"bar": "met", "least_change_taken_as_resolved": "8%"}}}, "density_g_per_cm3": {"mean": 3.317, "standard_error": 0.011}, "atoms_per_nm3": {"mean": 81.405, "standard_error": 0.254}, "mean_coordination": {"mean": 4.577, "standard_error": 0.012}, "formation_energy_ev_per_atom": {"mean": -2.536, "standard_error": 0.005}, "r2scan_gap_ev": {"mean": 2.507, "standard_error": 0.167}, "hse06_gap_ev": {"mean": 3.648, "standard_error": 0.16}, "each_glass_density_g_per_cm3": [3.317, 3.246, 3.322, 3.289, 3.373, 3.228, 3.333, 3.346, 3.305, 3.372, 3.31, 3.333, 3.282, 3.394, 3.322, 3.293], "neighbours": {"Al": {"O": {"number": 2.992, "distance_angstrom": 1.821}, "N": {"number": 1.279, "distance_angstrom": 1.896}}, "Si": {"O": {"number": 2.096, "distance_angstrom": 1.654}, "N": {"number": 1.905, "distance_angstrom": 1.725}}, "Ti": {"O": {"number": 2.772, "distance_angstrom": 1.988}, "N": {"number": 2.122, "distance_angstrom": 1.995}}, "Y": {"O": {"number": 5.14, "distance_angstrom": 2.389}, "N": {"number": 1.528, "distance_angstrom": 2.528}}}, "small_cells": {"asked": 6, "relaxed": 6, "with_hse06": 6, "whose_relaxation_ended_early": 0, "with_crystalline_order": 0}, "run_times": ["a learned potential's quench at 7 K/ps in LAMMPS, 4 melts to a run, 4 runs (400 atoms): 2,857 to 3,381 s each on 4 vCPUs (Intel Xeon).", "a learned potential's quench of 6 small cells in LAMMPS (82 atoms): 317 s on 4 vCPUs (AMD EPYC).", "r²SCAN relaxation, 6 runs (77 to 82 atoms): 22 to 135 s each on 16 vCPUs (AMD EPYC).", "r²SCAN single point, 6 runs (77 to 82 atoms): 9 to 19 s each on 16 vCPUs (AMD EPYC, Intel Xeon).", "HSE06 single point, 6 runs (77 to 82 atoms): 14 to 26 s each on 16 vCPUs (AMD EPYC, Intel Xeon)."]}